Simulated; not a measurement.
{"formula": "Ti5AlSb2", "space_group": "I4/mcm", "property": "orbital make-up of the electronic states", "method": {"name": "r²SCAN, with Löwdin's projections of the states", "program": "our DFT code", "known_error": "In our tests on 61 crystals, our DFT code and VASP agreed within 0.05 eV on a centre and 1 point on a share nine times in ten, but another choice of orbitals often changes a share by 10 to 60% of itself, and typically moves a centre by 0.1 eV, or by 0.3 for an early metal's d and 0.7 for a metal's p."}, "notes": ["Our DFT code projects the states on free atoms' orbitals, made orthogonal by Löwdin's method, and our own script averages over energy, so counts and shares are approximate.", "A shell's centre is the mean energy of the middle 80% of its filled states, over all its element's atoms, and its marks are the means around their 10% and 90% points. Its count includes its share of the bonds, so a formally empty shell has one too.", "Energies are from the Fermi level, and states are counted down to −17 eV. A shell may have gaps between its marks, so its centre is a mean and needn't be a level. Weight in a distant band can pull a mark far out, and the centre too.", "Densities of states are of both spins, and are converged to about 5%, except beside narrow peaks and in dips. Those at the Fermi level are averaged over about 0.1 eV, so beside a steep edge they take in its tail.", "The rest of the states lies in shells that aren't named, such as most elements' outer s, or in no orbital, as between the atoms. Most metals' empty p shells aren't projected on, so their neighbours' counts and shares take in part of that weight.", "These states are calculated without spin–orbit coupling, which would split Sb 5p."], "structure": {"cell": {"a": 10.457, "c": 5.208}, "sites": [["Ti", "4b", 0, 0.5, 0.25], ["Ti", "16k", 0.0758, 0.2182, 0], ["Al", "4a", 0, 0, 0.25], ["Sb", "8h", 0.1633, 0.6633, 0]], "relaxed_in": "r²SCAN", "starting_structure": "a calculated one from the Materials Cloud three-dimensional crystals database, as copied in the data set Massive Atomic Diversity"}, "values": {"filled_shells": {"Ti 3d": {"electrons_per_atom": 3.0, "centre_eV": -1.4, "lower_mark_eV": -4.3, "upper_mark_eV": -0.3}, "Al 3p": {"electrons_per_atom": 2.6, "centre_eV": -2.62, "lower_mark_eV": -5.9, "upper_mark_eV": -1.0}, "Sb 5s": {"electrons_per_atom": 1.5, "centre_eV": -10.45, "lower_mark_eV": -11.3, "upper_mark_eV": -8.0}, "Sb 5p": {"electrons_per_atom": 3.8, "centre_eV": -3.82, "lower_mark_eV": -5.5, "upper_mark_eV": -2.2}}, "states_at_the_fermi_level_per_eV_per_atom": 0.69, "mean_states_per_eV_per_atom_in_ranges_from_the_fermi_level": {"−1.5 to 0 eV": 0.95, "−0.3 to 0 eV": 0.65, "0 to 0.3 eV": 0.86, "0 to 1.5 eV": 0.89}, "shares_at_the_fermi_level_percent": {"Ti 3d": 89, "Al 3p": 2, "Sb 5p": 2, "the rest": 7}, "states_at_the_fermi_level_per_eV_per_atom_of_its_element": {"Ti 3d": 0.98, "Al 3p": 0.11, "Sb 5s": 0.005, "Sb 5p": 0.053}}, "ground_state": {"method": "r²SCAN", "program": "our DFT code", "energy_above_hull_meV_per_atom": 0, "magnetic_order": "none"}, "notes_on_the_results": {"notes": ["Within 1.5 eV of the Fermi level the density of states, per eV and atom and averaged over about 0.1 eV, is highest (1.64) at −0.70 eV. It stays above half of that from −1.13 to −0.28 eV. Within 1.5 eV of the Fermi level it is lowest (0.48) at −1.45 eV."]}, "run_times": {"this_property": ["Our DFT code, r²SCAN single point with density of states (16 atoms, 8×8×8 k-mesh, 14×14×14 k-mesh for the density of states): 55 s on 16 vCPUs (AMD EPYC)."]}}